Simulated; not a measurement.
{"formula": "EuAg2Si2", "space_group": "I4/mmm", "property": "plasma frequency and Fermi velocity", "method": {"name": "r²SCAN", "program": "The DFT code and BoltzTraP2 26.3.1", "known_error": "In our tests on 28 metals, its plasma frequencies missed the measured ones by 13% in the median and were mostly too high, most of all in the magnets Fe and FeSn, at 1.7 and 2.6 times the measured."}, "notes": ["BoltzTraP2 interpolated the bands from 826 irreducible k-points. The sums over the Fermi surface are at 300 K, without spin–orbit coupling, averaged over magnetic domains. The plasma frequency is Drude's, unscreened. All electrons are taken to have one mean free path λ, which isn't calculated. Correlations that make electrons heavier are left out.", "These are the figures of the magnetic order that is given, and can change much with that order.", "The remaining notes are on the crystal's structure and ground state.", "r²SCAN puts Eu's filled 4f levels too high, which narrows the gap of a compound of divalent Eu or closes it, and its volume can be 5% too small.", "r²SCAN can choose the wrong magnetic order in a metal."], "values": {"plasma_frequency_eV": 3.72, "rms_fermi_velocity_1e5_m_per_s": 4.95, "resistivity_times_mean_free_path_1e-16_ohm_m2": 18.2, "lowest_plasma_frequency_eV": 3.46, "highest_plasma_frequency_eV": 4.2, "resistivity_times_mean_free_path_along_best_axis_1e-16_ohm_m2": 15.0, "resistivity_times_mean_free_path_along_worst_axis_1e-16_ohm_m2": 20.4}, "structure": {"cell": {"a": 4.279, "c": 10.599}, "sites": [["Eu", "2a", 0, 0, 0], ["Ag", "4d", 0, 0.5, 0.25], ["Si", "4e", 0, 0, 0.3913]], "relaxed_in": "r²SCAN", "starting_structure": "a measured one from the Crystallography Open Database"}, "ground_state": {"method": "r²SCAN", "program": "dft", "energy_above_hull_meV_per_atom": 0, "magnetic_order": "antiferromagnetic"}, "notes_on_the_results": {"notes": ["The plasma frequency is 3.46 eV in the ab plane and 4.20 along c, with a root mean square of 3.72. On their own k-mesh, these sums have 0.42 states per eV and atom at the Fermi level.", "The resistivity times λ is 20.4 × 10⁻¹⁶ Ω m² in the ab plane and 15.0 along c, with a harmonic mean of 18.2."]}, "run_times": {"this_property": ["r²SCAN single point with band energies, 6 runs (10 atoms, 512 k-points, spin-polarised): from 24 s (bands at 128 k-points) to 42 s (bands at 320 k-points) on 16 vCPUs (AMD EPYC), summing to 3.5 min.", "BoltzTraP2, band interpolation and Boltzmann transport, 3 runs (10 atoms, 22 bands): from 16 s (128 irreducible k-points) to 20 s (826 irreducible k-points) on 4 vCPUs (AMD EPYC), summing to 53 s.", "Together these used 60 vCPU-minutes."]}}